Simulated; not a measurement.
{"formula": "Y2TiVO6", "space_group": "P2_1/c", "property": "surface energy and band edges", "of": {"face": "(0 1 0)", "termination": "O, with O at 0.11 Å and Y at 0.77 Å beneath it as cut"}, "method": {"name": "r²SCAN+U (U = 1.4 eV on Ti and 1 eV on V) on a slab, with HSE06 for the band edges that are marked so", "program": "dft", "known_error": "Magnets with a gap are untested, and on ten faces of other crystals ionisation energies were on average 0.8 eV too low in r²SCAN and 0.4 eV off in HSE06, and up to 1.7 and 1.1 too low. No slab in those tests had a U."}, "notes": ["The slab was started in the crystal's magnetic order, and no other was tried at the face.", "The moments are sizes, for each element's outermost atoms, however deep those lie. Each is within a sphere whose radius is about 0.4 of its atom's shortest bond, so a change in that bond at the face changes the value by that alone.", "The cut breaks 14.8 Y–O (2.29 to 2.52 Å), 4.9 Ti–O (1.98 Å) and 4.9 V–O (2.11 Å) bonds per nm², for the two new faces together.", "With a U, the d or f electrons at a face may have several states, and no other was sought.", "The slab is bare and stoichiometric. A learned potential (PET-OMat) chose its cut and starting positions, from which r²SCAN+U relaxed it, with its middle held. A reconstruction may have been missed.", "The remaining notes are on the crystal's structure and ground state.", "In our tests on oxides, the gap in r²SCAN with a U missed measured ones by 0.5 eV on average, and was about as often too wide as too narrow.", "r²SCAN+U can choose the wrong magnetic order, or give one to a crystal that really has none."], "caution": "The crystal's structure or ground state is in some doubt; see the notes after the results.", "values": {"surface_energy_J_per_m2": 1.5, "ionisation_energy_eV": 3.72, "electron_affinity_eV": 2.78, "ionisation_energy_hse06_eV": 4.17, "electron_affinity_hse06_eV": 2.45, "gap_at_face_eV": 0.94, "tensile_surface_stress_averaged_over_directions_N_per_m": 0.4, "outer_atoms_move_out_from_slab_middle_A": {"O": -0.26}, "moment_within_spheres_of_topmost_atoms_μB": {"V": 2.03}, "their_moment_within_spheres_in_the_crystal_μB": {"V": 2.09}}, "structure": {"cell": {"a": 5.305, "b": 5.648, "c": 9.263, "beta": 124.21}, "sites": [["Y", "4e", 0.2714, 0.0692, 0.7518], ["Ti", "2a", 0, 0, 0], ["V", "2d", 0.5, 0, 0.5], ["O", "4e", 0.1234, 0.0469, 0.242], ["O", "4e", 0.2444, 0.7062, 0.0635], ["O", "4e", 0.3565, 0.1858, 0.0556]], "relaxed_in": "r²SCAN+U (U = 1.4 eV on Ti and 1 eV on V)", "starting_structure": "a calculated one from the Alexandria database", "slab": {"atoms": 60, "thickness_A": 16.9, "surface_cell": {"a": 5.3, "b": 7.66, "gamma": 90.7}}}, "ground_state": {"method": "r²SCAN+U", "program": "dft", "energy_above_hull_meV_per_atom": 0, "magnetic_order": "antiferromagnetic"}, "notes_on_the_results": {"notes": ["The remaining notes are on the crystal's structure and ground state.", "The lowest calculated mixture of competing phases rests on the fitted energy of V, with which that metal's compounds are usually off by 0.1 eV for each of its atoms, and seldom by over 0.3. Alloys and other metal-rich compounds of V are left out in r²SCAN+U, and one of them might lower the mixture."]}, "run_times": {"this_property": ["The learned potential PET-OMat, first guess at the structure, which DFT may not use (20 atoms): 12 s on 4 vCPUs (Intel Xeon).", "The learned potential PET-OMat, screening and relaxations of candidate slabs, 4 runs: from 63 s (at most 96 atoms, 1 face) to 5.5 min (at most 96 atoms, 14 faces) on 16 vCPUs, summing to 10 min.", "r²SCAN+U relaxation in a fixed cell, 6 runs (spin-polarised, cell with vacuum): from 96 s (80 atoms, 9 k-points, 6 steps) to 6.3 min (120 atoms, 9 k-points, 6 steps) on 16 vCPUs, summing to 25 min.", "r²SCAN+U single point, 15 runs (spin-polarised): from 33 s (20 atoms, 144 k-points) to 16 min (60 atoms, 110 k-points, cell with vacuum) on 16 vCPUs, summing to 52 min.", "r²SCAN+U single point with band energies, 5 runs (spin-polarised): from 11 s (20 atoms, 36 k-points, bands at 1 k-point) to 11 min (120 atoms, 12 k-points, bands at 17 k-points, cell with vacuum) on 16 vCPUs (Intel Xeon), summing to 25 min.", "HSE06 single point with band energies (20 atoms, 36 k-points, bands at 5 k-points, spin-polarised): 2.0 min on 16 vCPUs (Intel Xeon).", "HSE06 single point, 3 runs (spin-polarised, cell with vacuum): from 5.0 min (40 atoms, 12 k-points) to 25 min (80 atoms, 6 k-points) on 16 vCPUs (Intel Xeon), summing to 37 min.", "Together these used 40 vCPU-hours.", "These runs were for 4 cuts of its faces together."]}}